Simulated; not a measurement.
{"formula": "Sr2Rh4Ge3Sb", "space_group": "P-4m2", "property": "electric field gradients and quadrupole couplings", "method": {"name": "r²SCAN", "program": "dft", "known_error": "In our tests on 74 crystals, 83 quadrupole couplings of various elements lay typically 10% from the measured ones, and within 25% four times in five, though small ones can be far off."}, "notes": ["The gradients are for atoms at rest. Vzz is the tensor's principal value of largest size. A coupling is the size of eQVzz/h, for the isotope's tabulated quadrupole moment Q (Stone, IAEA, INDC(NDS)-0833, 2021). A site's number counts its element's sites in the structure's order.", "Spin–orbit coupling is left out, which can move the gradients at and beside Sb. In our tests it moved some heavy elements' by next to nothing, and Bi's in Bi₂Se₃ by over half."], "caution": "Some of these results are doubtful; see the notes after them.", "structure": {"cell": {"a": 4.363, "c": 10.253}, "sites": [["Sr", "2g", 0, 0.5, 0.2451], ["Rh", "1a", 0, 0, 0], ["Rh", "1b", 0.5, 0.5, 0], ["Rh", "2g", 0, 0.5, 0.6342], ["Ge", "1c", 0.5, 0.5, 0.5], ["Ge", "2g", 0, 0.5, 0.8797], ["Sb", "1d", 0, 0, 0.5]], "relaxed_in": "r²SCAN", "starting_structure": "a calculated one from the Alexandria database"}, "values": {"sites": {"Sr": {"Vzz_1e21_V_per_m2": 1.74, "asymmetry": 0.16, "isotope": "87Sr", "quadrupole_coupling_size_MHz": 12.8, "highest_NQR_line_MHz": 2.13}, "Rh1": {"Vzz_1e21_V_per_m2": 1.39, "asymmetry": 0.0}, "Rh2": {"Vzz_1e21_V_per_m2": 1.79, "asymmetry": 0.0}, "Rh3": {"Vzz_1e21_V_per_m2": 4.76, "asymmetry": 0.88}, "Ge1": {"Vzz_1e21_V_per_m2": -9.32, "asymmetry": 0.0, "isotope": "73Ge", "quadrupole_coupling_size_MHz": 44.2, "highest_NQR_line_MHz": 7.36}, "Ge2": {"Vzz_1e21_V_per_m2": -5.53, "asymmetry": 0.04, "isotope": "73Ge", "quadrupole_coupling_size_MHz": 26.2, "highest_NQR_line_MHz": 4.37}, "Sb": {"Vzz_1e21_V_per_m2": -18.5, "asymmetry": 0.0, "Vzz_axis": "along c", "isotope": "121Sb", "quadrupole_coupling_size_MHz": 243, "highest_NQR_line_MHz": 72.8}}}, "ground_state": {"method": "r²SCAN", "program": "dft", "energy_above_hull_meV_per_atom": 88, "magnetic_order": "none"}, "notes_on_the_results": {"notes": ["By Löwdin's projections, Sb's p orbital along the axis of Vzz holds 1.21 electrons, and the two across it 1.00 each on average. These counts move charge from anions to cations, so they compare only between sites with like neighbours, and to about 0.03 electron. In our tests such counts followed large changes of a gradient, but not always those of about 10%.", "At Sr, Rh1, Rh2, Rh3, Ge1 and Ge2, a coarser mesh of k-points may change the gradient by up to a quarter, or by 0.04 × 10²¹ V/m² where it is small.", "Where the asymmetry is near 1, Vzz's sign and axis say little."]}, "run_times": {"this_property": ["r²SCAN single point with electric field gradients (10 atoms, 2,028 k-points): 26 s on 16 vCPUs (Intel Xeon).", "r²SCAN single point with electric field gradients (10 atoms, 968 k-points): 45 s on 4 vCPUs (Intel Xeon).", "r²SCAN single point (10 atoms, 432 k-points): 35 s on 4 vCPUs (Intel Xeon).", "Together these used 12 vCPU-minutes."]}}